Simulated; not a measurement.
{"formula": "Y2Ni3Cu", "space_group": "P6_3/mmc", "property": "orbital make-up of the electronic states", "method": {"name": "r²SCAN, with Löwdin's projections of the states", "program": "our DFT code", "known_error": "In our tests on 61 crystals, our DFT code and VASP agreed within 0.05 eV on a centre and 1 point on a share nine times in ten, but another choice of orbitals often changes a share by 10 to 60% of itself, and typically moves a centre by 0.1 eV, or by 0.3 for an early metal's d and 0.7 for a metal's p."}, "notes": ["Our DFT code projects the states on free atoms' orbitals, made orthogonal by Löwdin's method, and our own script averages over energy, so counts and shares are approximate.", "A shell's centre is the mean energy of the middle 80% of its filled states, over all its element's atoms, and its marks are the means around their 10% and 90% points. Its count includes its share of the bonds, so a formally empty shell has one too.", "Energies are from the Fermi level, and states are counted down to −12 eV, or −17 for Y 4d. A shell may have gaps between its marks, so its centre is a mean and needn't be a level. Weight in a distant band can pull a mark far out, and the centre too.", "Densities of states are of both spins, and are converged to about 5%, except beside narrow peaks and in dips. Those at the Fermi level are averaged over about 0.1 eV, so beside a steep edge they take in its tail.", "The rest of the states lies in shells that aren't named, such as most elements' outer s, or in no orbital, as between the atoms. Most metals' empty p shells aren't projected on, so their neighbours' counts and shares take in part of that weight.", "The d shell of Y is wide enough to take in part of the neighbours' states, so its weight in the filled states and at the Fermi level can be too high."], "values": {"filled_shells": {"Y 4d": {"electrons_per_atom": 2.3, "centre_eV": -2.5, "lower_mark_eV": -4.6, "upper_mark_eV": -0.5}, "Ni 3d": {"electrons_per_atom": 8.9, "centre_eV": -1.86, "lower_mark_eV": -3.2, "upper_mark_eV": -0.9}, "Cu 3d": {"electrons_per_atom": 9.7, "centre_eV": -3.36, "lower_mark_eV": -4.0, "upper_mark_eV": -1.8}}, "states_at_the_fermi_level_per_eV_per_atom": 0.47, "mean_states_per_eV_per_atom_in_ranges_from_the_fermi_level": {"−1.5 to 0 eV": 1.32, "−0.3 to 0 eV": 0.4, "0 to 0.3 eV": 0.63, "0 to 1.5 eV": 0.74}, "shares_at_the_fermi_level_percent": {"Ni 3d": 35, "Y 4d": 34, "Cu 3d": 4, "the rest": 27}, "states_at_the_fermi_level_per_eV_per_atom_of_its_element": {"Y 4d": 0.49, "Ni 3d": 0.33, "Cu 3d": 0.11}}, "structure": {"cell": {"a": 5.139, "c": 8.124}, "sites": [["Y", "4f", "1/3", "2/3", 0.0606], ["Ni", "6h", 0.8347, 0.6694, 0.25], ["Cu", "2a", 0, 0, 0]], "relaxed_in": "r²SCAN", "starting_structure": "a calculated one from the Alexandria database"}, "ground_state": {"method": "r²SCAN", "program": "our DFT code", "energy_above_hull_meV_per_atom": 25, "magnetic_order": "none"}, "notes_on_the_results": {"notes": ["Within 1.5 eV of the Fermi level the density of states, per eV and atom and averaged over about 0.1 eV, is highest (2.51) at −1.00 eV. It stays above half of that from −2.83 to −0.83 eV, which reaches beyond those 1.5 eV. Within 1.5 eV of the Fermi level it is lowest (0.39) at −0.15 eV."]}, "run_times": {"this_property": ["Our DFT code, r²SCAN single point with density of states (12 atoms, 320 k-points, 1,800-point k-mesh for the density of states): 22 s on 16 vCPUs (AMD EPYC)."]}}